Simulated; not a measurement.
{"formula": "TlSc(BO3)2", "space_group": "R-3", "property": "relaxed structure and formation energy", "method": {"name": "r²SCAN", "program": "our DFT code", "known_error": "On oxides and halides in our tests, it missed measured formation enthalpies by 0.07 eV per atom and volumes by 1% on average. Its competing phases and elements may have used any of our builds. Put on one zero, their energies agreed within 0.13 meV per atom in nine of ten, but about one magnetic run in fifty ended in another state."}, "notes": ["A learned potential took the relaxation's first steps, and DFT finished it. No distortion of lower symmetry was looked for, except any that an order of spins or orbitals brings, so the crystal may be unstable against one.", "The values with spin–orbit coupling rest on a further run, with no atom moved. All the others leave it out. In our tests on six compounds, our DFT code and VASP differed by 0.01 eV per atom on average in the coupling's effect on the formation energy.", "The hull is built from a list of measured and predicted phases of these elements, in the same method. Most of those were relaxed by a learned potential and then loosely by DFT, which in a few left the potential's cell as it was.", "In our tests the cohesive energies of 22 transition metals missed by 0.4 eV per atom on average, and a compound carries its elements' errors in proportion.", "Without spin–orbit coupling, which lowers free atoms of Tl, Pb, Bi and Po, the cohesive energy is too high.", "Our list of phases has no other structure of this formula, so none was compared.", "The gap in r²SCAN is typically 20 to 30% too narrow, by our tests."], "values": {"formation_energy_eV_per_atom": -2.498, "energy_above_hull_meV_per_atom": 0, "cohesive_energy_eV_per_atom": 6.05, "band_gap_eV": 2.9, "gap_is_direct": false, "least_direct_gap_eV": 3.4, "density_g_per_cm3": 5.67, "volume_Å3_per_atom": 10.74, "magnetic_order": "none", "formation_energy_with_spin_orbit_eV_per_atom": -2.486, "band_gap_with_spin_orbit_eV": 2.91, "least_direct_gap_with_spin_orbit_eV": 3.41, "dimensions_of_bonding": 3, "is_polar": false, "nearest_neighbours_Å": {"B–O": 1.38, "Sc–O": 2.11, "Tl–O": 2.28}, "neighbours": {"Tl": "6 O at 2.28 Å [TlO₆ octahedron]", "Sc": "6 O at 2.11 Å [ScO₆ octahedron]", "B": "3 O at 1.38 Å", "O": "1 B at 1.38 Å, 1 Sc at 2.11 Å and 1 Tl at 2.28 Å"}, "shortest_distances_of_other_pairs_Å": {"Tl–Sc": 3.84}, "lowest_mixture_of_other_formulas": [{"formula": "ScBO3", "space_group": "R-3c", "share_of_atoms": 0.5, "formation_energy_eV_per_atom": -3.273, "structure_is_from": "the Materials Project"}, {"formula": "TlBO3", "space_group": "R-3c", "share_of_atoms": 0.5, "formation_energy_eV_per_atom": -1.704, "structure_is_by_analogy": true}], "energy_above_that_mixture_meV_per_atom": -9}, "structure": {"cell": {"a": 4.878, "c": 15.636}, "sites": [["Tl", "3a", 0, 0, 0], ["Sc", "3b", 0, 0, 0.5], ["B", "6c", 0, 0, 0.2478], ["O", "18f", 0.0212, 0.2921, 0.2473]], "relaxed_in": "r²SCAN", "before_relaxation": {"source": "a calculated one, made by putting other elements into a structure from the Materials Project or the Crystallography Open Database and relaxing it with the learned potential PET-OMat", "space_group": "R-3", "cell": {"a": 4.929, "c": 15.889}, "sites": [["Tl", "3a", 0, 0, 0], ["Sc", "3b", 0, 0, 0.5], ["B", "6c", 0, 0, 0.2474], ["O", "18f", 0.0237, 0.2924, 0.2469]]}}, "notes_on_the_results": {"notes": ["Through its 6 O, Tl shares corners with 6 Sc and 6 B. Through its 6 O, Sc shares corners with 6 Tl and 6 B. Through its 3 O, B shares corners with 3 Tl and 3 Sc.", "The formation energy is relative to hcp Tl, hcp Sc (ferromagnetic in r²SCAN, unlike the real metal; the moments lower that metal by about 40 meV per Sc atom), α-rhombohedral B and O₂ molecules.", "No moments survive from a start with parallel spins.", "The band gap is indirect, from the zone-boundary point k = (0.5, 0, 0.5) to Γ. The least direct gap lies at Γ. Here k is in the reciprocal axes of the conventional cell."]}, "run_times": {"relaxation_and_ground_state": ["The learned potential PET-MAD, first guess at the structure, which DFT may not use (10 atoms): 10 s on 4 vCPUs (Intel Xeon).", "Our DFT code, r²SCAN single point, 3 runs (10 atoms): from 5 s (4×4×4 k-mesh) to 10 s (432 k-points) on 4 vCPUs (Intel Xeon), summing to 22 s.", "Our DFT code, r²SCAN relaxation (10 atoms, 98 k-points, 5 steps): 6 s on 4 vCPUs (Intel Xeon).", "Our DFT code, r²SCAN single point with band energies, 2 runs (10 atoms, 98 k-points): 9 s (bands at 31 k-points) and 20 s (bands at 139 k-points) on 4 vCPUs (Intel Xeon).", "Our DFT code, r²SCAN+SOC single point with band energies (10 atoms, 4×4×4 k-mesh, bands at 10 k-points): 10 s on 4 vCPUs (Intel Xeon).", "Together these used 5.1 vCPU-minutes."]}}